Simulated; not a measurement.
{"formula": "C3H5NO2SZn", "space_group": "P2_12_12_1", "property": "vacancy", "of": {"defect": "N vacancy", "charge": 0}, "method": {"name": "r²SCAN+rVV10 supercell, relaxed in a fixed cell", "program": "dft", "known_error": "In 25 pure metals the vacancy's energy was 0.3 eV from the measured one on average and up to 1.1 eV off, and five vacancies other than O's in compounds with a gap were 0.2 to 1.1 eV too low; no alloy or metallic compound was checked, and of magnetic compounds only two oxides, whose O vacancies were 0.3 and 0.9 eV too high."}, "notes": ["It is in a supercell of 104 atoms that repeats every 10.6 Å.", "In the compound the chemical potential of N is at most its element's, and wherever it is lower, the vacancy costs less by as much.", "Only the neutral defect was calculated, though in a crystal with a gap a charged one may cost less.", "The remaining notes are on the crystal's structure and ground state.", "The gap in r²SCAN+rVV10 is typically 20 to 30% too narrow, by our tests."], "structure": {"cell": {"a": 5.931, "b": 8.739, "c": 9.35}, "sites": [["N", "4a", 0.1788, 0.2069, 0.24], ["H", "4a", 0.0204, 0.2256, 0.2774], ["H", "4a", 0.1342, 0.3672, 0.7242], ["H", "4a", 0.1936, 0.1933, 0.6341], ["H", "4a", 0.162, 0.8231, 0.9396], ["H", "4a", 0.1891, 0.0916, 0.2251], ["Zn", "4a", 0.2295, 0.3221, 0.0505], ["C", "4a", 0.0815, 0.2487, 0.7105], ["C", "4a", 0.1582, 0.7439, 0.8486], ["C", "4a", 0.2277, 0.5861, 0.9028], ["O", "4a", 0.0966, 0.5228, 0.9941], ["O", "4a", 0.094, 0.4706, 0.358], ["S", "4a", 0.1083, 0.1454, 0.88]], "relaxed_in": "r²SCAN+rVV10", "starting_structure": "a measured one from the Crystallography Open Database"}, "values": {"formation_energy_with_its_atom_put_in_its_element_eV": 3.31, "the_same_with_no_atom_moved_eV": 7.54, "element_as": "N₂ molecules", "change_of_net_moment_muB": 1.0}, "ground_state": {"method": "r²SCAN+rVV10", "program": "dft", "energy_above_hull_meV_per_atom": 161, "magnetic_order": "none"}, "notes_on_the_results": {"notes": ["Relaxing moves the nearest atoms: 2 H by 0.07 Å outwards on average. That counts only the distance from the site, and the whole move is up to 1.50 Å. The distances that shorten by 0.4 Å or more, to under 3.6 Å, are 1 H–H from 1.62 to 0.76 Å, 2 H–Zn from 2.60 to 2.06 Å, 1 H–Zn from 3.83 to 2.87 Å, 1 H–S from 3.30 to 2.83 Å, 1 H–S from 4.26 to 2.94 Å, 1 H–S from 3.95 to 3.36 Å and 12 more, which may include new bonds. One further H atom moves by 0.8 Å.", "The crystal's gap in r²SCAN+rVV10 is 4.61 eV, and the vacancy leaves 1.0 electrons in it, about 0.4 eV above the valence band, and 1.0 empty states in it, about 2.6 eV above the valence band.", "A learned potential (PET-OMat) gave DFT its first guess. It also pushed the atoms around this vacancy to look for other minima, and the lowest that it reached in that way led DFT to a higher form. DFT also started from the undistorted crystal, and that gave the form that counts. Also relaxed: the same site from a pushed guess, 0.42 eV higher (its largest move is H's 1.76 Å, its shortest new contact is C–H at 1.09 Å and its highest filled level lies about 2.8 eV above the valence band)."]}, "run_times": {"this_property": ["The learned potential PET-OMat, relaxations of a supercell with a vacancy (103 atoms, 1 defect position): 11 min on 16 vCPUs (AMD EPYC).", "r²SCAN+rVV10 relaxation in a fixed cell, 5 runs (9 k-points): from 33 s (104 atoms, 7 steps) to 72 s (103 atoms, spin-polarised, 9 steps) on 16 vCPUs (AMD EPYC), summing to 4.8 min.", "r²SCAN+rVV10 single point, 8 runs: from 15 s (52 atoms, 54 k-points) to 72 s (103 atoms, 3×3×3 k-mesh, spin-polarised) on 16 vCPUs (AMD EPYC), summing to 4.4 min.", "r²SCAN+rVV10 single point (52 atoms, 18 k-points): 22 s on 4 vCPUs (AMD EPYC).", "Together these used 5.3 vCPU-hours.", "Its runs, timed or not, include those on the perfect crystal, but not any shared ones behind its element's energy."]}}